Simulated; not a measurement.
{"formula": "CsCuAm2Se4", "space_group": "Cmcm", "property": "orbital make-up of the electronic states", "method": {"name": "r²SCAN+rVV10, with Löwdin's projections of the states", "program": "our DFT code", "known_error": "In our tests on 61 crystals, our DFT code and VASP agreed within 0.05 eV on a centre and 1 point on a share nine times in ten, but another choice of orbitals often changes a share by 10 to 60% of itself, and typically moves a centre by 0.1 eV, or by 0.3 for an early metal's d and 0.7 for a metal's p."}, "notes": ["Our DFT code projects the states on free atoms' orbitals, made orthogonal by Löwdin's method, and our own script averages over energy, so counts and shares are approximate.", "A shell's centre is the mean energy of the middle 80% of its filled states, over all its element's atoms, and its marks are the means around their 10% and 90% points. Its count includes its share of the bonds, so a formally empty shell has one too.", "Energies are from the Fermi level, and states are counted down to −12 eV, or −17 for Cs 5p, Am 6d and Se 4p. A shell may have gaps between its marks, so its centre is a mean and needn't be a level. Weight in a distant band can pull a mark far out, and the centre too.", "In reality the 5f states of Am are much changed by spin–orbit coupling and by correlation, which are left out, so their figures are only a rough guide.", "Densities of states are of both spins, and are converged to about 5%, except beside narrow peaks and in dips. Those at the Fermi level are averaged over about 0.1 eV, so beside a steep edge they take in its tail.", "The empty d shell of Cs isn't projected on, though those of Ca, Sr and Ba are. So the other atoms' figures take in part of that weight, and can read up to about a fifth higher than they would beside one of those three.", "The rest of the states lies in shells that aren't named, such as most elements' outer s, or in no orbital, as between the atoms. Most metals' empty p shells aren't projected on, so their neighbours' counts and shares take in part of that weight.", "The d shell of Am is wide enough to take in part of the neighbours' states, so its weight in the filled states and at the Fermi level can be too high.", "These states are calculated without spin–orbit coupling, which would split Cs 5p and Se 4p.", "The remaining notes are on the crystal's structure and ground state.", "Nearly all the compounds of Am from which the hull is built are copies of like elements' compounds, so a missing competing phase is likelier than usual.", "A partly filled 5f shell has several states in r²SCAN, and a calculation can end in one that is up to 0.1 eV per atom above the lowest, with another gap and another ranking of the magnetic orders. In our tests against measurement, r²SCAN bound trivalent americium too weakly, by about 0.8 eV for each Am atom, and tetravalent by 0.4. So it can make americium divalent where it really isn't.", "The ground state's moments on americium are the spins alone, without the orbital moments that spin–orbit coupling brings. In trivalent americium, the usual kind, the orbital moment cancels the spin, so americium may really have no moment.", "r²SCAN puts the filled 5f levels of americium too high and the empty ones too low, which can close a gap, and then makes its magnetic order unreliable.", "r²SCAN+rVV10 can give a metal moments that are too large, or that the real one lacks, and can choose the wrong order."], "caution": "The crystal's structure or ground state is in some doubt; see the notes after the results.", "structure": {"cell": {"a": 4.204, "b": 14.736, "c": 14.471}, "sites": [["Cs", "4c", 0, 0.1041, 0.25], ["Cu", "4c", 0, 0.8325, 0.25], ["Am", "8f", 0, 0.3664, 0.0577], ["Se", "4a", 0, 0, 0], ["Se", "4c", 0, 0.4175, 0.25], ["Se", "8f", 0, 0.2584, 0.6105]], "relaxed_in": "r²SCAN+rVV10", "starting_structure": "a guess, made by putting other elements into another crystal's structure, with its cell estimated from like compounds, by learned potentials and a fit to DFT's volumes"}, "values": {"filled_shells": {"Cs 5p": {"electrons_per_atom": 6.0, "centre_eV": -8.32, "lower_mark_eV": -8.6, "upper_mark_eV": -7.6}, "Cu 3d": {"electrons_per_atom": 9.7, "centre_eV": -2.29, "lower_mark_eV": -3.6, "upper_mark_eV": -1.0}, "Am 6d": {"electrons_per_atom": 1.9, "centre_eV": null, "lower_mark_eV": null, "upper_mark_eV": -1.3}, "Am 5f": {"electrons_per_atom": 6.5, "centre_eV": -0.66, "lower_mark_eV": -1.5, "upper_mark_eV": -0.3}, "Se 4p": {"electrons_per_atom": 4.6, "centre_eV": -2.64, "lower_mark_eV": -4.2, "upper_mark_eV": -1.1}}, "states_at_the_fermi_level_per_eV_per_atom": 0.62, "mean_states_per_eV_per_atom_in_ranges_from_the_fermi_level": {"−1.5 to 0 eV": 1.49, "−0.3 to 0 eV": 0.7, "0 to 0.3 eV": 0.55, "0 to 1.5 eV": 0.17}, "shares_at_the_fermi_level_percent": {"Am 5f": 63, "Se 4p": 25, "Cu 3d": 6, "Am 6d": 4, "the rest": 3}, "states_at_the_fermi_level_per_eV_per_atom_of_its_element": {"Cu 3d": 0.3, "Am 6d": 0.093, "Am 5f": 1.56, "Se 4p": 0.31}}, "ground_state": {"method": "r²SCAN+rVV10", "program": "our DFT code", "energy_above_hull_meV_per_atom": 0, "magnetic_order": "ferromagnetic"}, "notes_on_the_results": {"notes": ["Part of Am 6d lies far down, among the s bands, which pull its lower mark down to −12.7 eV, and can pull its centre too, which comes out at −4.39 eV, so neither is given as a value.", "Within 1.5 eV of the Fermi level the density of states, per eV and atom and averaged over about 0.1 eV, is highest (3.47) at −0.60 eV. It stays above half of that from −0.83 to −0.43 eV. Unaveraged, it is under 0.002, as in a gap or a very light band, from about +0.82 to +1.32 eV.", "The remaining notes are on the crystal's structure and ground state.", "Spin–orbit coupling takes the ground state's density of states at the Fermi level from 0.62 to 0.86 per eV per atom. So large a change may come from a sharp peak, and is then unreliable."]}, "run_times": {"this_property": ["Our DFT code, r²SCAN+rVV10 single point with density of states (16 atoms, 243 k-points, 1,280-point k-mesh for the density of states, spin-polarised): 9.1 min on 16 vCPUs (Intel Xeon)."]}}